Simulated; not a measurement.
{"title": "A matched pair for the selective deposition of Ru: Ru(dmpd)₂, with no inhibitor, on oxidised Cu and on SiO₂", "precursor": "Ru(dmpd)₂ [bis(2,4-dimethylpentadienyl)ruthenium]", "co-reactant": "H₂ [hydrogen]", "series": ["Selective deposition: Ru(dmpd)₂ [bis(2,4-dimethylpentadienyl)ruthenium], with no inhibitor, on two surfaces. The first is each member in turn, and the second is amorphous SiO₂ with 4.1 OH per nm²", "Selective deposition: each precursor, with no inhibitor, on two surfaces. The first is Cu₂O(100) with 5.6 bridging OH per nm² (a model of copper's native oxide), and the second is amorphous SiO₂ with 4.1 OH per nm²"], "method": "Plane-wave PAW DFT, on periodic slabs. Learned potentials quenched any glass and proposed the poses and paths, and r²SCAN+rVV10 refined the lowest, so it gives the structures, bond lengths and charges. The other functionals' energies are single points on those structures, with hybrids only where the slab has a gap. A lower pose or path may exist, and only a few sorts of first reaction were searched.", "known_errors": "Such calculations failed our test of whether they predict a measured selectivity. A kinetic rule, which we fixed beforehand, turned their energies into a call of growth on one surface, on the other, or with no selectivity. It was right for 22 of 50 published cases (44%), where always saying “no selectivity” is right for 25. Of the 25 selective cases it got 6 and had 3 backwards, and it called 9 of the other 25 selective. Where all the functionals agreed it was right for 19 of 38. On 24 further cases it got 11, as does that same guess. This tests the slabs, the energies and that rule together, and says nothing of any one energy's accuracy. The simpler comparisons of rates that are given here weren't tested themselves, and neither they nor the methods' agreement should be read as a forecast of whether or where a film grows. Each surface is one small, ideal patch, which is taken to stay as it is. A rate is that of the most reactive site that was found, however scarce, so a face with few such sites can seem as reactive as one with many. Steps, grain boundaries, dirt, later reactions, the precursor's decomposition in the gas and the growth of nuclei are left out, so a ratio of first steps' rates isn't a film's selectivity. This method's transition states missed our check against measurements: r²SCAN+rVV10 put 18 of 19, mostly of small molecules on silicon and metals, lower against the gas than experiments do, and was off by 0.38 eV on average (76% of their mean size, or 3.7 decades in a rate at 250 °C), and rev-vdW-DF2 by 0.30 eV (59%). A second check judged r²SCAN+rVV10's mean errors by pass marks that we fixed beforehand. Its measurements are mostly of small molecules, and its desorptions mostly of weakly bound ones, near 200 K. The 55 free-energy barriers to desorption from metals were 22% off, mostly too high, which passes, but is no better than guessing one value for all (rev-vdW-DF2 was 30% off, mostly too low, and misses). Without Au and Ag r²SCAN+rVV10's error is 32%, which would miss. The 31 on bare oxides and graphite were 18% off, which passes (rev-vdW-DF2 was 29% off, and misses). The 20 prefactors of desorption were 1.5 decades off, mostly too high, which only just passes, but is no better than guessing one value for all. The 16 free-energy barriers to a first reaction on metals were 26% off, mostly too low, which misses (rev-vdW-DF2 was 26% off, mostly too low, and misses). The 14 free-energy barriers to a layer's decomposition on metals were 51% off, mostly too high, which misses, and is no better than guessing one value for all (rev-vdW-DF2 was 50% off, and misses). The worst was four times too high, in a perfect layer that left its fragments no free site, and 3 more layers gave no value. The 10 chances that a precursor reacts at a collision were 4.2 decades off, too high in 8, which misses, and is no better than guessing one value for all (rev-vdW-DF2 was 4.0 decades off, too high in 8, and misses). About half of those references are our estimates from the dose that saturates a face, whereas the calculation is for its best site. The 12 chances that H₂ or CH₄ reacts at a collision with a metal were 1.6 decades off, too high in 12, which passes (rev-vdW-DF2 was 1.0 decades off, too high in 10, and passes). The 43 full layers' densities were 27% off, which misses. On metals the outcome was right for 42 of 43 molecules that react on heating, and 18 of 27 that leave whole, which misses. Another 5 of its slowest cases hadn't ended. No rate was checked for a precursor of Mo, Ru or Hf, on a native oxide, or for any precursor on a layer. The SiO₂ slab isn't in its lowest form. The values here count from the slab as it was prepared, unless they say otherwise.", "definitions": "Energies are electronic ones, in eV, with no zero-point term. A binding energy, a top and a reaction energy count from the surface and the molecule apart, and are negative where they lie lower. A reaction's top is its highest saddle, or what stands in for one, and its products may lie higher still. Its barrier is that top above the whole molecule's bound state, as it's given. No barrier was searched between that state and the gas or a path's start, so the desorption barrier is taken as the binding's size. A reaction's values are those of the site where its path was followed, and its product may lie lower at another. A table of the fastest reaction's rates takes each method's own fastest at each temperature. A star marks what is bound to the surface, and ·H a molecule or ligand that has taken up a hydrogen.", "rates": {"about": "Rates are by transition-state theory, from each named method's energies on r²SCAN+rVV10's structures, with a value for each temperature. The spread is the range of the methods' logarithms. rev-vdW-DF2 and optB88-vdW are close kin, so their agreement shows little. Gases are ideal, with their translation, rigid rotation, symmetry number and spin. Calculated vibrations are r²SCAN+rVV10's harmonic ones, of the whole molecule and of the surface's light atoms that it engages. A small imaginary one counts as real, and any under 50 cm⁻¹ is raised to that. Estimated vibrations come from a rule of ours, which turns a gas's rigid motions into soft vibrations and is fitted to calculated ones, so their prefactors are only typical ones. On 919 calculated states, most of them outside that fit, it misses the free energy's thermal part by 12% on average (about 13-fold in a rate at 280 °C), and by far more with bulky ligands, so it's shifted to match a like calculated state where there is one. Every site is taken to cover 0.2 nm², to match the calculated one, to ignore its neighbours and to trap each molecule that strikes it while it's empty. Desorption follows from that by detailed balance. “At once” marks a constant over kT/h, about 10¹³ s⁻¹, where this theory fails and no spread is given. A reaction's rate is how fast an unreacted site is converted for good, if that were its only reaction. A product can fall back until its by-product leaves, or until a further step uses it up, which is assumed to take a second. Only the time that a site spends unreacted is counted, so a rate can exceed that step's. The rate includes the wait for a molecule, so it can't exceed the collisions, and methods that all reach that limit may still differ on the barrier. Tunnelling, other conformers and a weakly bound molecule's free gliding are left out, so the spread isn't the whole error. These are single steps on an ideal face, and not rates of growth.", "celsius": [150, 250, 350], "pressures_Pa": {"precursor": 10, "co-reactant": 100}}, "surfaces": {"oxidised Cu": {"is": "Cu₂O(100) with 5.6 bridging OH per nm² (a model of copper's native oxide)", "note": "A real native oxide is disordered, can have Cu(II) at its top, and has the metal beneath it. This slab has none of those, and no Cu that lacks a bond.", "slab's_band_edges_from_the_vacuum_eV": {"r²SCAN+rVV10": {"highest_filled": -4.16, "lowest_empty": -3.0}, "HSE06-D3(BJ)": {"highest_filled": -4.9, "lowest_empty": -2.51}}}, "SiO₂": {"is": "amorphous SiO₂ with 4.1 OH per nm²", "note": "This is one patch of 1.5 nm² of one glass, whose sites differ from each other and from other patches'. It has strained small rings, and hollows about 5 Å deep.", "slab's_band_edges_from_the_vacuum_eV": {"r²SCAN+rVV10": {"highest_filled": -8.15, "lowest_empty": -1.93}, "HSE06-D3(BJ)": {"highest_filled": -9.09, "lowest_empty": -1.75}}}}, "precursor_on_the_clean_surfaces": {"oxidised Cu": {"cell": "1.43 nm², 120 atoms before the gas, 1×1 k-points and 540 eV", "whole_molecule": {"held_by": "no bond or hydrogen bond, going by distances", "shortest_distances_Å": {"its H to the face's Cu": 2.56}, "bader_charge_of_the_bound_molecule_e": 0.01, "binding_energy_eV": {"r²SCAN+rVV10": -1.02, "rev-vdW-DF2": -0.75, "optB88-vdW": -1.02, "HSE06-D3(BJ)": -1.12, "spread": "0.37 eV (36%)"}, "vibrations": "calculated", "desorption": {"log10_prefactor_per_second_at_250_C": 17.8, "log10_rate_constant_per_second": {"r²SCAN+rVV10": [7.0, 9.1, 10.5], "rev-vdW-DF2": [10.2, 11.7, 12.7], "optB88-vdW": [7.1, 9.1, 10.5], "HSE06-D3(BJ)": [5.9, 8.2, 9.7], "spread": [4.3, 3.5, 3.0]}}}, "fastest_reaction_by_r²SCAN+rVV10_at_250_C": {"equation": "O–H* + Ru(dmpd)₂ → O–Ru(dmpd)* + Hdmpd", "doubts": ["Some of these results are doubtful; see the notes after them."], "sort": "exchange of its dmpd with the face's O–H", "lengths_at_its_top_Å": {"O–H, parting": 0.98, "H–C, forming": 2.09, "Ru–O, forming": 2.91}, "barrier_eV": {"r²SCAN+rVV10": 1.11, "rev-vdW-DF2": 1.15, "optB88-vdW": 1.07, "HSE06-D3(BJ)": 1.27, "spread": "0.20 eV (18%)"}, "top_eV": {"r²SCAN+rVV10": 0.09, "rev-vdW-DF2": 0.4, "optB88-vdW": 0.05, "HSE06-D3(BJ)": 0.15, "spread": "0.35 eV"}, "reaction_energy_with_the_by_product_in_the_gas_eV": {"r²SCAN+rVV10": 0.52, "rev-vdW-DF2": 0.74, "optB88-vdW": 0.52, "HSE06-D3(BJ)": 0.62, "spread": "0.22 eV (42%)"}, "desorption_barrier_of_the_by_product_eV": {"r²SCAN+rVV10": 1.07, "rev-vdW-DF2": 0.91, "optB88-vdW": 1.04, "HSE06-D3(BJ)": 0.85, "spread": "0.22 eV (21%)"}, "vibrations": "calculated", "log10_prefactor_per_second_at_250_C": 13.2, "notes_on_the_results": {"doubts": ["Its saddle is very loose, or another motion's."]}}, "other_reactions": [{"equation": "Ru(dmpd)₂ → C₁₄H₂₁Ru* + H*, by C–H scission", "r²SCAN+rVV10": {"top_eV": 0.42, "reaction_energy_eV": 0.25}, "notes_on_the_results": {"doubts": ["At 250 °C its product mostly falls back."]}}]}, "SiO₂": {"cell": "1.45 nm², 101 atoms before the gas, 1×1 k-points and 540 eV", "whole_molecule": {"held_by": "no bond or hydrogen bond, going by distances", "shortest_distances_Å": {"its Ru to the face's H": 2.83}, "bader_charge_of_the_bound_molecule_e": 0.08, "binding_energy_eV": {"r²SCAN+rVV10": -1.28, "rev-vdW-DF2": -1.14, "optB88-vdW": -1.51, "HSE06-D3(BJ)": -1.37, "ωB97M-V": -1.39, "spread": "0.37 eV (29%)"}, "vibrations": "calculated", "desorption": {"log10_prefactor_per_second_at_250_C": 18.0, "log10_rate_constant_per_second": {"r²SCAN+rVV10": [4.3, 6.9, 8.7], "rev-vdW-DF2": [5.9, 8.2, 9.8], "optB88-vdW": [1.6, 4.7, 6.8], "HSE06-D3(BJ)": [3.2, 6.0, 7.9], "ωB97M-V": [2.9, 5.8, 7.8], "spread": [4.3, 3.5, 3.0]}}}, "fastest_reaction_by_r²SCAN+rVV10_at_250_C": {"equation": "O–H* + Ru(dmpd)₂ → O–Ru(dmpd)* + Hdmpd", "doubts": ["Its top is the highest structure on the lowest way through all that DFT's search calculated, and may be no true saddle.", "Some of these results are doubtful; see the notes after them."], "sort": "exchange of its dmpd with the face's O–H", "lengths_at_its_top_Å": {"O–H, parting": 1.35, "H–C, forming": 1.41, "Ru–O, forming": 3.38}, "barrier_eV": {"r²SCAN+rVV10": 0.69, "rev-vdW-DF2": 0.67, "optB88-vdW": 0.67, "HSE06-D3(BJ)": 0.81, "ωB97M-V": 0.9, "spread": "0.23 eV (33%)"}, "top_eV": {"r²SCAN+rVV10": -0.59, "rev-vdW-DF2": -0.47, "optB88-vdW": -0.84, "HSE06-D3(BJ)": -0.56, "ωB97M-V": -0.5, "spread": "0.37 eV (63%)"}, "reaction_energy_with_the_by_product_in_the_gas_eV": {"r²SCAN+rVV10": 0.94, "rev-vdW-DF2": 0.92, "optB88-vdW": 0.64, "HSE06-D3(BJ)": 0.78, "ωB97M-V": 0.88, "spread": "0.30 eV (32%)"}, "desorption_barrier_of_the_by_product_eV": {"r²SCAN+rVV10": 1.68, "rev-vdW-DF2": 1.51, "optB88-vdW": 1.65, "HSE06-D3(BJ)": 1.41, "ωB97M-V": 1.55, "spread": "0.27 eV (16%)"}, "vibrations": "calculated", "log10_prefactor_per_second_at_250_C": 12.4, "notes_on_the_results": {"doubts": ["An approximate top stands in for its transition state, so its rate is rough.", "Its rate has the by-product leave before the product takes its settled form. If the two go together, the reaction may last more readily than its rate says, by up to 1.1 decades in r²SCAN+rVV10 at 250 °C."]}}}}, "co_reactant_on_the_clean_surface": {"oxidised Cu": {"cell": "1.43 nm², 120 atoms before the gas, 1×1 k-points and 540 eV", "whole_molecule": {"held_by": "no bond or hydrogen bond, going by distances", "shortest_distances_Å": {"its H to the face's Cu": 3.04}, "bader_charge_of_the_bound_molecule_e": -0.01, "binding_energy_eV": {"r²SCAN+rVV10": -0.09, "rev-vdW-DF2": -0.07, "optB88-vdW": -0.09, "HSE06-D3(BJ)": -0.1, "spread": "0.03 eV"}, "vibrations": "calculated", "desorption": {"log10_prefactor_per_second_at_250_C": 12.2, "log10_rate_constant_per_second": {"r²SCAN+rVV10": [12.2, 12.3, 12.2], "rev-vdW-DF2": [12.5, 12.4, 12.4], "optB88-vdW": [12.2, 12.2, 12.2], "HSE06-D3(BJ)": [12.1, 12.1, 12.1], "spread": [0.4, 0.3, 0.3]}}}, "fastest_reaction_by_r²SCAN+rVV10_at_250_C": {"equation": "OH* + H₂ → H* + H₂O", "sort": "condensation of its H–H with the face's O–H group", "lengths_at_its_top_Å": {"H–H, parting": 0.88, "H–O, forming": 1.52, "Cu–H, forming": 1.6}, "barrier_eV": {"r²SCAN+rVV10": 1.02, "rev-vdW-DF2": 1.06, "optB88-vdW": 1.12, "HSE06-D3(BJ)": 1.07, "spread": "0.10 eV (10%)"}, "reaction_energy_with_the_by_product_in_the_gas_eV": {"r²SCAN+rVV10": 0.1, "rev-vdW-DF2": 0.08, "optB88-vdW": 0.18, "HSE06-D3(BJ)": 0.02, "spread": "0.16 eV (160%)"}, "desorption_barrier_of_the_by_product_eV": "The products lie under 0.1 eV higher apart than where the path ended, which may be a strained state.", "vibrations": "calculated", "log10_prefactor_per_second_at_250_C": 10.5}, "log10_rate_of_the_fastest_reaction_per_site_per_second": {"r²SCAN+rVV10": [-7.4, -5.2, -3.7], "rev-vdW-DF2": [-8.1, -5.8, -4.2], "optB88-vdW": [-8.5, -6.1, -4.4], "HSE06-D3(BJ)": [-7.8, -5.5, -4.0], "spread": [1.1, 0.9, 0.7]}, "other_reactions": [{"equation": "H₂ → H* + H*", "doubts": ["Some of these results are doubtful; see the notes after them."], "notes_on_the_results": {"doubts": ["At 250 °C its product mostly falls back.", "A stretch of its way has no located saddle, and a higher one may lie there.", "A path with a saddle 0.29 eV lower was passed over, for its poorer product or its other stages."]}}]}}, "co_reactant_on_what_the_precursor_leaves_at_250_C": {"oxidised Cu": {"cell": "1.43 nm², 138 atoms before the gas, 1×1 k-points and 540 eV", "whole_molecule": {"held_by": "2 bonds between its H and the face's Ru", "shortest_distances_Å": {"its H to the face's Ru": 1.75}, "its_most_stretched_bond": "H–H, by 17%", "bader_charge_of_the_bound_molecule_e": -0.08, "binding_energy_eV": {"r²SCAN+rVV10": -0.15, "rev-vdW-DF2": -0.1, "optB88-vdW": -0.06, "HSE06-D3(BJ)": -0.19, "spread": "0.13 eV (87%)"}, "vibrations": "calculated"}, "fastest_reaction_by_r²SCAN+rVV10_at_250_C": {"equation": "Ru(dmpd)* + H₂ → RuH(dmpd)* + H*, with that H on an atom that held the fragment", "doubts": ["Its top is the highest structure on the lowest way through all that DFT's search calculated, and may be no true saddle.", "Where a top has no imaginary vibration, its softest one is taken as the reaction's.", "Some of these results are doubtful; see the notes after them."], "sort": "scission of its H–H bond across the fragment's bond to the face", "lengths_at_its_top_Å": {"H–H, parting": 0.81, "H–O, forming": 1.93, "Ru–H, forming": 1.89}, "bader_charge_of_the_gas's_atoms_at_its_end_e": 0.25, "barrier_eV": {"r²SCAN+rVV10": 0.86, "rev-vdW-DF2": 0.86, "optB88-vdW": 0.85, "HSE06-D3(BJ)": 0.9, "spread": "0.05 eV (6%)"}, "top_eV": {"r²SCAN+rVV10": 0.71, "rev-vdW-DF2": 0.76, "optB88-vdW": 0.79, "HSE06-D3(BJ)": 0.71, "spread": "0.08 eV (11%)"}, "reaction_energy_eV": {"r²SCAN+rVV10": -0.42, "rev-vdW-DF2": -0.22, "optB88-vdW": -0.17, "HSE06-D3(BJ)": -0.5, "spread": "0.33 eV (79%)"}, "vibrations": "calculated", "log10_prefactor_per_second_at_250_C": 13.1, "notes_on_the_results": {"doubts": ["An approximate top stands in for its transition state, so its rate is rough. By r²SCAN+rVV10 at 250 °C its product mostly falls back, so its rate rests on the assumed further step, and would be higher if that is quicker.", "A stretch of that way, between two like minima, has no located saddle, and a higher one may lie there.", "Its top has no imaginary vibration among the atoms that were moved, so it's very flat, or needs more of the face to move.", "Its reaction energy is that of a lower form of the product, to which no way was calculated."]}}, "log10_rate_of_the_fastest_reaction_per_site_per_second": {"r²SCAN+rVV10": [-6.2, -6.7, -5.9], "rev-vdW-DF2": [-8.4, -8.5, -7.1], "optB88-vdW": [-9.0, -9.0, -8.0], "HSE06-D3(BJ)": [-5.8, -5.8, -6.4], "spread": [3.2, 3.2, 2.1]}, "other_reactions": [{"equation": "Ru(dmpd)* + H₂ → RuH* + Hdmpd", "doubts": ["Some of these results are doubtful; see the notes after them."], "r²SCAN+rVV10": {"top_eV": 0.29, "reaction_energy_with_the_by_product_in_the_gas_eV": 2.11, "the_same_with_the_product_settled_to_a_lower_form_which_the_rates_do_not_use_eV": 1.82}, "notes_on_the_results": {"doubts": ["At 250 °C its product mostly falls back.", "The total spin changes on its way, and that crossing wasn't calculated.", "Its rate has the by-product leave before the product takes its settled form. If the two go together, the reaction may last more readily than its rate says, by up to 2.3 decades in r²SCAN+rVV10 at 250 °C."]}}]}, "SiO₂": {"cell": "1.45 nm², 119 atoms before the gas, 1×1 k-points and 540 eV", "whole_molecule": {"held_by": "2 bonds between its H and the face's Ru", "shortest_distances_Å": {"its H to the face's Ru": 1.74}, "its_most_stretched_bond": "H–H, by 15%", "bader_charge_of_the_bound_molecule_e": -0.04, "binding_energy_eV": {"r²SCAN+rVV10": -0.6, "rev-vdW-DF2": -0.51, "optB88-vdW": -0.49, "HSE06-D3(BJ)": -0.58, "ωB97M-V": -0.62, "spread": "0.13 eV (22%)"}, "vibrations": "calculated", "desorption": {"log10_prefactor_per_second_at_250_C": 15.5, "log10_rate_constant_per_second": {"r²SCAN+rVV10": [9.6, 10.7, 11.5], "rev-vdW-DF2": [10.6, 11.5, 12.2], "optB88-vdW": [10.8, 11.7, 12.3], "HSE06-D3(BJ)": [9.9, 10.9, 11.7], "ωB97M-V": [9.4, 10.6, 11.4], "spread": [1.4, 1.1, 0.9]}}}, "fastest_reaction_by_r²SCAN+rVV10_at_250_C": {"equation": "Ru(dmpd)* + H₂ → RuH* + Hdmpd", "doubts": ["Some of these results are doubtful; see the notes after them."], "sort": "transfer of its hydrogen to the fragment's dmpd", "lengths_at_its_top_Å": {"H–H, parting": 1.56, "H–C, forming": 1.7, "Ru–H, forming": 1.62}, "barrier_eV": {"r²SCAN+rVV10": 0.36, "rev-vdW-DF2": 0.4, "optB88-vdW": 0.42, "HSE06-D3(BJ)": 0.39, "ωB97M-V": 0.42, "spread": "0.06 eV (17%)"}, "top_eV": {"r²SCAN+rVV10": -0.25, "rev-vdW-DF2": -0.12, "optB88-vdW": -0.07, "HSE06-D3(BJ)": -0.18, "ωB97M-V": -0.2, "spread": "0.18 eV (72%)"}, "reaction_energy_with_the_by_product_in_the_gas_eV": {"r²SCAN+rVV10": 2.47, "rev-vdW-DF2": 2.83, "optB88-vdW": 2.83, "HSE06-D3(BJ)": 2.21, "ωB97M-V": 2.01, "spread": "0.82 eV (33%)"}, "desorption_barrier_of_the_by_product_eV": {"r²SCAN+rVV10": 2.86, "rev-vdW-DF2": 3.07, "optB88-vdW": 3.05, "HSE06-D3(BJ)": 2.59, "ωB97M-V": 2.41, "spread": "0.66 eV (23%)"}, "vibrations": "calculated", "log10_prefactor_per_second_at_250_C": 13.2, "notes_on_the_results": {"doubts": ["By r²SCAN+rVV10 at 250 °C its product mostly falls back, so its rate rests on the assumed further step, and would be higher if that is quicker.", "The total spin changes on its way, and that crossing wasn't calculated."]}}, "log10_rate_of_the_fastest_reaction_per_site_per_second": {"r²SCAN+rVV10": [-6.2, -6.8, -7.3], "rev-vdW-DF2": [-8.1, -8.4, -8.6], "optB88-vdW": [-8.3, -8.6, -8.8], "HSE06-D3(BJ)": [-6.4, -7.0, -7.0], "ωB97M-V": [-6.1, -6.8, -5.5], "spread": [2.2, 1.8, 3.3]}, "other_reactions": [{"equation": "Ru(dmpd)* + H₂ → RuH(dmpd)* + H*, with that H on an atom that held the fragment", "r²SCAN+rVV10": {"top_eV": 0.13, "reaction_energy_eV": -0.13}, "notes_on_the_results": {"doubts": ["At 250 °C its product mostly falls back."]}}]}}, "comparison": {"about": "These are calculated steps on ideal slabs, and no forecast of whether or where a film grows, even where the methods agree. A rule that we built on such steps called 22 of 50 published cases of selective deposition rightly (44%), where always saying “no selectivity” gets 25. What follows comes from the same states as the rates above. The precursor's uptake is how often an empty site gains it for at least a second. Where the bound molecule stays that long, every collision is assumed to count, less any that a calculated saddle before that state turns back. Otherwise it's the collisions times the chance of its likeliest reaction that leaves its central atom there. It has a range where a product can fall back or carry that atom off, or where the whole molecule, if it ignored its neighbours, would fill most sites but leaves within a second, as the further step that uses that state up takes a second or no time. Where r²SCAN+rVV10 has a by-product leave within that second, its calculated exit is the further step, and gives no range.", "log10_of_the_precursor's_uptake_on_oxidised Cu_over_that_on_SiO₂": {"r²SCAN+rVV10": [3.0, 1.2, 0.0], "rev-vdW-DF2": [-0.9, -2.0, -2.7], "optB88-vdW": ["-6.2 to -0.2", -1.4, -2.2], "HSE06-D3(BJ)": ["-7.4 to 0.3", -1.0, -1.8], "spread": [10.4, 3.2, 2.7]}, "at_250_C": "By r²SCAN+rVV10, on oxidised Cu the precursor is taken up by reacting (O–H* + Ru(dmpd)₂ → O–Ru(dmpd)* + Hdmpd), at about 10^-2 s⁻¹. On oxidised Cu that reaction may have an easier way than the one that is given, so the rate may be too low. On SiO₂ the precursor is taken up by reacting (O–H* + Ru(dmpd)₂ → O–Ru(dmpd)* + Hdmpd), at very roughly 10^-3 s⁻¹. On SiO₂ the top is approximate, so the rate is rough. On SiO₂ that reaction may have an easier way than the one that is given, so the rate may be too low. Its calculated uptake is at least tenfold faster on oxidised Cu by r²SCAN+rVV10, but at least tenfold faster on SiO₂ by rev-vdW-DF2, optB88-vdW and HSE06-D3(BJ)."}, "run_times": {"about": "Measured hours of all the calculations that this pair draws on, most of which other records share. A card is a GPU.", "programs": ["dft", "dft", "PET-MAD-S 1.6.0", "dft-python", "simple-dftd3 1.7"], "r²SCAN+rVV10": {"core_hours": 707.88, "card_hours": 0.18}, "rev-vdW-DF2": {"core_hours": 27.35}, "optB88-vdW": {"core_hours": 19.57}, "HSE06-D3(BJ)": {"core_hours": 122.14, "card_hours": 0.11}, "ωB97M-V": {"core_hours": 124.5, "card_hours": 0.11}, "searches, and other runs": {"core_hours": 386.64, "card_hours": 0.38}}}